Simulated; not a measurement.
{"formula": "HgReO4", "space_group": "P2_1/c", "property": "electric field gradients and quadrupole couplings", "method": {"name": "r²SCAN+rVV10", "program": "dft", "known_error": "These runs use's own PAW data, which differ from the ground state's."}, "notes": ["The gradients are for atoms at rest. Vzz is the tensor's principal value of largest size. A coupling is the size of eQVzz/h, for the isotope's tabulated quadrupole moment Q (Stone, IAEA, INDC(NDS)-0833, 2021). A site's number counts its element's sites in the structure's order.", "Spin–orbit coupling is left out, which can move the gradients at and beside Hg and Re. In our tests it moved some heavy elements' by next to nothing, and Bi's in Bi₂Se₃ by over half.", "We haven't compared a gradient at Hg with measurement, so the known error doesn't cover it.", "The remaining notes are on the crystal's structure and ground state.", "The gap in r²SCAN+rVV10 is typically 20 to 30% too narrow, by our tests."], "caution": "Some of these results are doubtful; see the notes after them.", "structure": {"cell": {"a": 5.577, "b": 4.962, "c": 14.987, "beta": 108.65}, "sites": [["Hg", "4e", 0.1059, 0.1732, 0.0623], ["Re", "4e", 0.3595, 0.1482, 0.3438], ["O", "4e", 0.1662, 0.0702, 0.2318], ["O", "4e", 0.2319, 0.0198, 0.4259], ["O", "4e", 0.3369, 0.5196, 0.1388], ["O", "4e", 0.3884, 0.0083, 0.8591]], "relaxed_in": "r²SCAN+rVV10", "starting_structure": "a calculated one from the Materials Project"}, "values": {"sites": {"Hg": {"Vzz_1e21_V_per_m2": -37.1, "asymmetry": 0.17, "Vzz_axis": "at 13° to its shortest bond (to O)", "isotope": "201Hg", "quadrupole_coupling_size_MHz": 347, "highest_NQR_line_MHz": 174}, "Re": {"Vzz_1e21_V_per_m2": 5.11, "asymmetry": 0.85, "isotope": "187Re", "quadrupole_coupling_size_MHz": 240, "highest_NQR_line_MHz": 65.0}, "O1": {"Vzz_1e21_V_per_m2": 3.16, "asymmetry": 0.22, "isotope": "17O", "quadrupole_coupling_size_MHz": 1.96, "highest_NQR_line_MHz": 0.582}, "O2": {"Vzz_1e21_V_per_m2": 2.94, "asymmetry": 0.41, "isotope": "17O", "quadrupole_coupling_size_MHz": 1.82, "highest_NQR_line_MHz": 0.53}, "O3": {"Vzz_1e21_V_per_m2": 5.19, "asymmetry": 0.33, "isotope": "17O", "quadrupole_coupling_size_MHz": 3.21, "highest_NQR_line_MHz": 0.944}, "O4": {"Vzz_1e21_V_per_m2": 2.34, "asymmetry": 0.52, "isotope": "17O", "quadrupole_coupling_size_MHz": 1.45, "highest_NQR_line_MHz": 0.415}}}, "ground_state": {"method": "r²SCAN+rVV10", "program": "dft", "energy_above_hull_meV_per_atom": 0, "magnetic_order": "none"}, "notes_on_the_results": {"notes": ["Where the asymmetry is near 1, Vzz's sign and axis say little."]}, "run_times": {"this_property": ["r²SCAN+rVV10 single point with electric field gradients (24 atoms, 100 k-points): 64 s on 4 vCPUs (Intel Xeon)."]}}